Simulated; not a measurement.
{"formula": "Ni0.625Cu0.375O", "space_group": "Fm-3m", "property": "random alloy", "of": {"alloy": "Ni1-xCuxO", "x": 0.375}, "method": {"name": "r²SCAN+U (U = 2.4 eV on Ni) on a special quasirandom cell of 64 atoms, at 0 K and without the entropy of mixing; the gap is HSE06's without spin–orbit coupling, from that cell's highest filled level to its lowest empty one", "program": "The DFT code, and icet 4.0 for the arrangement", "known_error": "In our tests on 44 magnetic insulators of 3d metals, HSE06 missed the measured gap, mostly an edge of absorption, by 0.7 eV on average, and was usually too wide."}, "notes": ["The gap is that of one small arrangement, whose outermost levels may lie on a few atoms, so it can differ in a larger cell.", "The cell's spins were started in the antiferromagnetic order that was found for NiO. No other start was tried, so a lower state may exist, and a real alloy's spins may be disordered. The mixing energy is taken from each end member's own lowest state, which for CuO is antiferromagnetic.", "HSE06 can hold up the moments of an open d shell, and open a false gap in a compound that is really a metal, or make a real gap far too wide.", "r²SCAN+U can choose the wrong magnetic order for an end member, or give one to a crystal that really has none.", "The distances are means over each shared site's 6 nearest atoms.", "The formation energy is relative to fcc Cu, Ni's fitted energy and O₂'s fitted energy.", "r²SCAN binds monovalent Cu in oxides too weakly against divalent Cu and the metal, by about 0.1 eV for each Cu atom in our test against measurement. So it makes Cu₂O unstable against CuO and Cu, though the real one is stable."], "caution": "Some of these results are doubtful; see the notes after them.", "values": {"band_gap_eV": 2.49, "mixing_energy_meV_per_atom": 9.5, "interaction_parameter_eV_per_shared_site": 0.081, "formation_energy_eV_per_atom": -1.012, "net_spin_moment_μB_per_atom": null, "mean_sizes_of_spin_moments_in_atomic_spheres_μB": {"Cu": 0.59, "Ni": 1.64}, "density_g_per_cm3": 6.83, "volume_Å3_per_atom": 9.3, "volume_above_vegards_law_percent": 1.1, "mean_nearest_neighbour_distances_Å": {"Ni–O": 2.1, "Cu–O": 2.12}}, "structure": {"cell": {"a": 4.208}, "sites": [[{"Ni": 0.625, "Cu": 0.375}, "4a", 0, 0, 0], ["O", "4b", 0.5, 0.5, 0.5]], "relaxed_in": "r²SCAN+U", "starting_structure": "one between the relaxed NiO and CuO, both begun in the structure of NiO, which is a measured one from the Crystallography Open Database"}, "ground_state": {"method": "r²SCAN+U", "program": "dft", "energy_above_hull_meV_per_atom": 76}, "notes_on_the_results": {"notes": ["By a learned potential, CuO would distort in this structure and gain 177 meV per atom. Its energy and volume leave that out, while the alloy's cell was free to distort, so the mixing energy may be too low, and the departure from Vegard's law may be the distortion's.", "Among measured and predicted phases the hull is of NiO (Fm-3m) and CuO (C2/c), and lies 67 meV per atom below the end members in this structure, from which the mixing energy is taken.", "The cell's net moment of 0.03 μB per atom doesn't count as a value, since it depends on how this one arrangement shares the atoms between the two directions of spin.", "The structure is the supercell's average, in NiO's symmetry, and the atoms lie up to 0.32 Å from its sites. A learned potential took the relaxation's first steps, and DFT finished it."]}, "run_times": {"this_property": ["r²SCAN+U single point, 10 runs: from 2 s (2 atoms, 8×8×8 k-mesh, light settings) to 7 s (4 atoms, 1,323 k-points, spin-polarised) on 4 vCPUs (Intel Xeon), summing to 35 s.", "r²SCAN+U relaxation, 2 runs (spin-polarised, 5 steps): 7 s (4 atoms, 256 k-points) and 10 s (2 atoms, 8×8×8 k-mesh) on 4 vCPUs (Intel Xeon).", "r²SCAN+U single point with band energies, 2 runs (4 atoms, 1,323 k-points, spin-polarised): 10 s (bands at 35 k-points) and 11 s (bands at 156 k-points) on 4 vCPUs (Intel Xeon).", "The learned potential PET-MAD, first guess at the structure, which DFT may not use (2 atoms): 8 s on 4 vCPUs (AMD EPYC).", "r²SCAN single point, 10 runs: from 3 s (2 atoms, 11×11×11 k-mesh, light settings) to 11 s (8 atoms, 432 k-points, spin-polarised, light settings) on 4 vCPUs (Intel Xeon), summing to 74 s.", "r²SCAN single point (8 atoms, 3,456 k-points, spin-polarised): 17 s on 16 vCPUs (Intel Xeon).", "r²SCAN relaxation, 3 runs (2 atoms, spin-polarised): from 12 s (22×22×22 k-mesh, 4 steps) to 17 s (17×17×17 k-mesh, 5 steps) on 4 vCPUs (Intel Xeon), summing to 43 s.", "r²SCAN relaxation, 2 runs (spin-polarised): 9 s (8 atoms, 486 k-points, 7 steps) and 19 s (4 atoms, 5,324 k-points, 6 steps) on 16 vCPUs (Intel Xeon).", "r²SCAN single point with band energies (8 atoms, 3,456 k-points, bands at 270 k-points, spin-polarised): 19 s on 16 vCPUs (Intel Xeon).", "The learned potential PET-OMat, relaxations of the shaken end members, with the choice of their supercell (64 atoms): 1.9 min on 4 vCPUs (AMD EPYC).", "icet and the learned potential PET-OMat, search for a special quasirandom structure, and its relaxation to start DFT from (64 atoms): 57 s on 4 vCPUs (AMD EPYC).", "r²SCAN+U relaxation (64 atoms, 100 k-points, spin-polarised, 7 steps): 20 min on 16 vCPUs (Intel Xeon).", "r²SCAN+U single point (64 atoms, 150 k-points, spin-polarised): 20 min on 16 vCPUs (Intel Xeon).", "r²SCAN+U single point with band energies, 3 runs (64 atoms, 150 k-points, spin-polarised): from 20 min (bands at 89 k-points) to 24 min (bands at 69 k-points) on 16 vCPUs (Intel Xeon), summing to 66 min.", "HSE06 single point with band energies (64 atoms, 8 k-points, bands at 3 k-points, spin-polarised): 4.5 min on 32 vCPUs (Intel Xeon).", "Together these used 31 vCPU-hours.", "Its runs, timed or not, include those on its pure end members."]}}